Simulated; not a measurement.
{"formula": "AlCrAsO6", "space_group": "P-31c", "property": "band gap", "method": {"name": "HSE06, without phonons or spin–orbit coupling", "program": "dft", "known_error": "In our tests on 44 magnetic insulators of 3d metals, HSE06 missed the measured gap, mostly an edge of absorption, by 0.7 eV on average, and was usually too wide."}, "notes": ["Those differ slightly, which adds to the error of any difference between the runs, and can by itself fail a check.", "HSE06 can hold up moments and open a false gap in a compound that is really a metal, as many with one d electron or a mixed valence are.", "The remaining notes are on the crystal's structure and ground state.", "r²SCAN+U can choose the wrong magnetic order, or give one to a crystal that really has none."], "caution": "The crystal's structure or ground state is in some doubt; see the notes after the results.", "values": {"band_gap_eV": 0.82, "gap_type": "direct", "valence_top_at": "M", "conduction_bottom_at": "M", "least_direct_gap_eV": 0.82, "sizes_of_the_largest_moments_within_atomic_spheres_μB": {"Cr": 1.87}}, "structure": {"cell": {"a": 4.753, "c": 8.381}, "sites": [["Al", "2c", "1/3", "2/3", 0.25], ["Cr", "2b", 0, 0, 0], ["As", "2d", "2/3", "1/3", 0.25], ["O", "12i", 0.0081, 0.3466, 0.6314]], "relaxed_in": "r²SCAN+U (U = 1 eV on Cr)", "starting_structure": "a calculated one from the Alexandria database"}, "ground_state": {"method": "r²SCAN+U", "program": "dft", "energy_above_hull_meV_per_atom": 98, "band_gap_eV": 0.0, "magnetic_order": "ferromagnetic"}, "notes_on_the_results": {"notes": ["Both edges belong to the majority spin.", "The conduction bands are as low at Γ, to within 0.01 eV.", "The structure was relaxed as a metal's, since r²SCAN+U leaves it no gap.", "The remaining notes are on the crystal's structure and ground state.", "The Cr ions lie on a symmetry axis and, by a rough count from the net moment, may have their d level partly filled, and no run started from a Jahn–Teller distortion that alternates from ion to ion. So r²SCAN+U could have missed a gap that needs such a distortion, or an order of the orbitals or charges.", "The crystal comes out as a metal with its U, which suits insulators: a U favours moments, and an order of charges or orbitals that would open a gap can be missed."]}, "run_times": {"this_property": ["HSE06 single point with band energies, 2 runs (18 atoms, 144 k-points, spin-polarised): 1.8 min (bands at 6 k-points) and 1.9 min (bands at 7 k-points) on 16 vCPUs (AMD EPYC).", "PBEsol+U single point, 6 runs (18 atoms, 18 k-points, spin-polarised): 7 to 11 s each on 4 vCPUs (AMD EPYC), summing to 48 s.", "PBEsol+U search for the lowest filling of the orbitals (18 atoms, 18 k-points, spin-polarised, light settings): 5 s on 4 vCPUs (AMD EPYC).", "HSE06 single point with band energies (18 atoms, 144 k-points, bands at 7 k-points, spin-polarised): 12 min on 16 vCPUs (AMD EPYC).", "Together these used 4.2 vCPU-hours."]}}